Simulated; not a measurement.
{"material": "amorphous BeTiO₃ on GaN", "family": "amorphous insulators on GaN and silicon carbide", "design": {"channel": "GaN", "host": "Ti", "guest": "Be", "share": 0.5, "nitrogen": 0}, "what": "one cell of amorphous BeTiO₃", "formula": "Be24Ti24O72", "method": "Quenched from the melt with the learned potential PET-MAD, which also gave the vibrations, and relaxed with its cell in r²SCAN (our DFT code). The gap with vibrations is from one snapshot, so its difference from the gap at rest is noisy. A gap is at Γ. It passes over one filled level for every 20 anions, and up to as many empty ones that are spread over fewer than ten atoms. The optical permittivity is from r²SCAN in VASP.", "check_against_measurements": {"summary": "Barriers for holes were compared with 18 photoemission values from three groups, mostly of simple oxides on GaN. A change of insulator within one group's values was 0.63 eV off, against 1.03 eV for predicting no change, but among the metal oxides alone it was hardly better than predicting no change. Barriers for electrons failed the same check (1.6 eV off, no better than no change), and oxynitrides, the interface's own dipole and the other properties are unchecked.", "properties": {"barrier for holes": {"bar": "missed, with an error in a change of 0.63 eV, where 0.5 was allowed and predicting no change gives 1.03", "least_change_taken_as_resolved": "0.65 eV"}}, "failed": {"barrier for electrons": "an error in a change of 1.63 eV, against a bar of 0.50 and 1.60 for predicting no change"}}, "known_limit": "Against 12 measured cases on GaN and SiC, ten of this method's conduction edges were within about 0.8 eV, as often high as low. MgO's was about 3 eV too low, and that of an oxide of Al and Ti 1.5 eV too high. So a change in the barrier for electrons between insulators was no better than predicting none.", "caveats": ["By our own rule, a cell is partly crystallised if its cations' strongest Bragg peak is over half a perfect crystal's. Glassy ones have 0.15 to 0.4 of it, and some lie between.", "The hybrid's gaps of these glasses can miss those of real films by about 2 eV either way. Silica's is 9.9 eV against a measured 8.9 (Afanas'ev and Stesmans, 2000), and MgO's barriers on GaN are 2.3 eV for holes and 0.1 for electrons, against a measured 1.2 and 2.8 (Supardan and colleagues, 2019)."], "quench_ps": 15.0, "partly_crystallised": false, "density_g_cm3": 2.74, "optical_permittivity_zz": 3.585, "gap_ev": {"r2scan": 3.193, "hse06": 4.42, "dielectric_dependent_pbe0": 5.471, "dielectric_dependent_pbe0_with_vibrations": 5.144}, "cations": {"Be": {"anions_around": 3.542, "median_bond_angstrom": 1.588}, "Ti": {"anions_around": 5.25, "median_bond_angstrom": 1.918}}, "largest_force_left_ev_angstrom": 0.036, "structure_from_learned_potential": {"lattice_angstrom": [[11.53, 0.0, 0.0], [0.0, 11.53, 0.0], [0.0, 0.0, 11.53]], "sites_fractional": [["O", 0.9824, 0.499, 0.7091], ["O", 0.4981, 0.4187, 0.1488], ["O", 0.1187, 0.0805, 0.7255], ["O", 0.5924, 0.1681, 0.8006], ["O", 0.7025, 0.6544, 0.4089], ["Be", 0.9881, 0.1299, 0.6836], ["Be", 0.8413, 0.8257, 0.0805], ["O", 0.9171, 0.2754, 0.3321], ["O", 0.1978, 0.7505, 0.8465], ["Ti", 0.2951, 0.6545, 0.9037], ["O", 0.2994, 0.5243, 0.8058], ["O", 0.3076, 0.2512, 0.928], ["Be", 0.8791, 0.1954, 0.904], ["O", 0.033, 0.9053, 0.8551], ["Be", 0.839, 0.6545, 0.4285], ["O", 0.7665, 0.2417, 0.1723], ["Be", 0.8552, 0.9887, 0.5527], ["O", 0.8132, 0.6757, 0.1247], ["O", 0.152, 0.1008, 0.9403], ["Be", 0.115, 0.8292, 0.7788], ["Be", 0.0468, 0.2968, 0.5205], ["Ti", 0.9713, 0.4234, 0.3307], ["Be", 0.3882, 0.0329, 0.6261], ["Ti", 0.0162, 0.3609, 0.7648], ["Be", 0.5595, 0.866, 0.5701], ["O", 0.662, 0.0411, 0.256], ["O", 0.8475, 0.7844, 0.9453], ["O", 0.968, 0.7183, 0.7641], ["Be", 0.6753, 0.9285, 0.1801], ["O", 0.4439, 0.8992, 0.6329], ["Ti", 0.1186, 0.9881, 0.5547], ["O", 0.428, 0.6574, 0.0367], ["O", 0.6887, 0.2023, 0.4263], ["Ti", 0.7327, 0.0654, 0.7948], ["O", 0.1343, 0.2237, 0.4458], ["Be", 0.4414, 0.4514, 0.7836], ["Ti", 0.4464, 0.5724, 0.1698], ["O", 0.1213, 0.1976, 0.2024], ["O", 0.4291, 0.7454, 0.8469], ["O", 0.6052, 0.9467, 0.4753], ["Be", 0.6868, 0.9357, 0.3668], ["Be", 0.4799, 0.2002, 0.7196], ["Ti", 0.2322, 0.1638, 0.8048], ["Ti", 0.9582, 0.2175, 0.1725], ["O", 0.2487, 0.3628, 0.0853], ["Ti", 0.6612, 0.596, 0.6725], ["O", 0.5244, 0.5582, 0.7364], ["O", 0.9979, 0.2618, 0.6421], ["O", 0.8826, 0.6246, 0.5542], ["O", 0.7688, 0.5969, 0.7925], ["Ti", 0.928, 0.4091, 0.9937], ["O", 0.7549, 0.1496, 0.932], ["Ti", 0.6328, 0.097, 0.5277], ["Be", 0.7147, 0.8472, 0.943], ["Ti", 0.9371, 0.6846, 0.2265], ["O", 0.6831, 0.4231, 0.2864], ["O", 0.2684, 0.0552, 0.5431], ["O", 0.1164, 0.8571, 0.6407], ["O", 0.3595, 0.1669, 0.1167], ["O", 0.4433, 0.3401, 0.6974], ["Ti", 0.9447, 0.9248, 0.3203], ["Be", 0.6452, 0.7153, 0.3061], ["O", 0.2615, 0.4698, 0.5609], ["Ti", 0.2411, 0.4105, 0.9086], ["O", 0.4845, 0.4787, 0.447], ["O", 0.7521, 0.0642, 0.6283], ["O", 0.946, 0.8457, 0.1729], ["O", 0.8742, 0.8608, 0.5899], ["O", 0.6852, 0.4854, 0.5638], ["O", 0.5808, 0.2597, 0.0293], ["Ti", 0.3882, 0.3892, 0.5449], ["O", 0.3052, 0.5654, 0.2377], ["O", 0.6715, 0.8377, 0.2775], ["O", 0.076, 0.3997, 0.9271], ["Ti", 0.4376, 0.7413, 0.6855], ["Be", 0.9409, 0.8125, 0.8575], ["O", 0.7485, 0.4612, 0.036], ["O", 0.7296, 0.903, 0.067], ["Be", 0.6352, 0.203, 0.9222], ["O", 0.5007, 0.127, 0.5965], ["O", 0.0699, 0.6133, 0.1863], ["O", 0.9738, 0.0562, 0.5703], ["O", 0.6952, 0.927, 0.8343], ["O", 0.9214, 0.1043, 0.8064], ["Be", 0.9962, 0.5363, 0.5682], ["Be", 0.2567, 0.1783, 0.486], ["O", 0.4326, 0.4164, 0.9228], ["Ti", 0.7721, 0.6224, 0.9728], ["Be", 0.0468, 0.0365, 0.8491], ["Be", 0.5116, 0.7105, 0.9462], ["Be", 0.2226, 0.5969, 0.5767], ["O", 0.9602, 0.3958, 0.1497], ["O", 0.8817, 0.3301, 0.8523], ["O", 0.9126, 0.0726, 0.2318], ["Ti", 0.6715, 0.3668, 0.1418], ["Be", 0.1445, 0.2693, 0.3201], ["O", 0.5494, 0.6348, 0.2605], ["O", 0.005, 0.4226, 0.4867], ["Ti", 0.432, 0.3113, 0.0395], ["O", 0.922, 0.5598, 0.9333], ["O", 0.815, 0.9903, 0.4092], ["O", 0.5915, 0.7402, 0.6159], ["O", 0.2186, 0.5553, 0.0082], ["O", 0.3226, 0.683, 0.6133], ["Be", 0.9137, 0.5915, 0.7916], ["Ti", 0.9751, 0.7481, 0.6047], ["O", 0.0956, 0.6325, 0.559], ["O", 0.0751, 0.9431, 0.4006], ["O", 0.9129, 0.7673, 0.37], ["Ti", 0.6313, 0.5068, 0.4142], ["O", 0.1834, 0.3168, 0.7676], ["O", 0.3645, 0.1081, 0.747], ["Ti", 0.7699, 0.142, 0.3033], ["Ti", 0.2208, 0.1913, 0.0674], ["Ti", 0.183, 0.5029, 0.1674], ["O", 0.8894, 0.5599, 0.3295], ["O", 0.3541, 0.2623, 0.4674], ["O", 0.1328, 0.4028, 0.2927], ["O", 0.6417, 0.7191, 0.9543], ["O", 0.9526, 0.2195, 0.0189]]}, "structure_after_r2scan": {"lattice_angstrom": [[11.532, 0.112, -0.133], [0.112, 11.501, 0.11], [-0.133, 0.11, 11.505]], "sites_fractional": [["O", 0.9854, 0.5005, 0.7121], ["O", 0.4992, 0.4173, 0.1472], ["O", 0.1195, 0.0799, 0.726], ["O", 0.5934, 0.1721, 0.8019], ["O", 0.7002, 0.6515, 0.4118], ["Be", 0.9873, 0.1311, 0.6827], ["Be", 0.838, 0.8244, 0.0811], ["O", 0.9297, 0.2806, 0.3349], ["O", 0.1963, 0.7521, 0.848], ["Ti", 0.2953, 0.6522, 0.9021], ["O", 0.2959, 0.5252, 0.8022], ["O", 0.3081, 0.2466, 0.9312], ["Be", 0.8815, 0.1966, 0.9057], ["O", 0.0303, 0.9063, 0.8563], ["Be", 0.8375, 0.6534, 0.4297], ["O", 0.7707, 0.2451, 0.1731], ["Be", 0.853, 0.9917, 0.5527], ["O", 0.8145, 0.677, 0.1245], ["O", 0.1533, 0.0998, 0.9419], ["Be", 0.111, 0.8316, 0.7797], ["Be", 0.0444, 0.296, 0.5197], ["Ti", 0.9799, 0.4283, 0.3293], ["Be", 0.3904, 0.0335, 0.6285], ["Ti", 0.0146, 0.359, 0.7652], ["Be", 0.5608, 0.8663, 0.571], ["O", 0.657, 0.0408, 0.2491], ["O", 0.8463, 0.7862, 0.9453], ["O", 0.9666, 0.7194, 0.7659], ["Be", 0.67, 0.9259, 0.1775], ["O", 0.4481, 0.9006, 0.6348], ["Ti", 0.1178, 0.9909, 0.5551], ["O", 0.4295, 0.6549, 0.0331], ["O", 0.6831, 0.2017, 0.4182], ["Ti", 0.7343, 0.0713, 0.794], ["O", 0.1329, 0.219, 0.4507], ["Be", 0.439, 0.4503, 0.7806], ["Ti", 0.4461, 0.571, 0.1695], ["O", 0.1237, 0.1936, 0.2054], ["O", 0.4266, 0.7442, 0.8429], ["O", 0.6044, 0.9472, 0.4747], ["Be", 0.6843, 0.9346, 0.3671], ["Be", 0.4803, 0.2018, 0.7191], ["Ti", 0.2335, 0.1617, 0.8064], ["Ti", 0.9582, 0.2185, 0.1765], ["O", 0.2507, 0.3584, 0.0868], ["Ti", 0.6598, 0.5921, 0.6723], ["O", 0.5225, 0.5571, 0.7355], ["O", 0.9955, 0.263, 0.6411], ["O", 0.8828, 0.6236, 0.5556], ["O", 0.7694, 0.5979, 0.7918], ["Ti", 0.9324, 0.4078, 0.992], ["O", 0.7587, 0.1505, 0.9335], ["Ti", 0.6297, 0.0985, 0.5244], ["Be", 0.7131, 0.8491, 0.9404], ["Ti", 0.9362, 0.6844, 0.2298], ["O", 0.6866, 0.4252, 0.2852], ["O", 0.2706, 0.0527, 0.5462], ["O", 0.1118, 0.8589, 0.6419], ["O", 0.3634, 0.163, 0.1199], ["O", 0.4423, 0.341, 0.6942], ["Ti", 0.942, 0.9235, 0.3225], ["Be", 0.6413, 0.7148, 0.3085], ["O", 0.266, 0.4755, 0.5549], ["Ti", 0.2442, 0.4083, 0.9063], ["O", 0.4872, 0.4753, 0.4402], ["O", 0.7516, 0.0694, 0.6263], ["O", 0.9429, 0.8469, 0.1752], ["O", 0.8699, 0.8631, 0.5907], ["O", 0.6863, 0.479, 0.5679], ["O", 0.583, 0.2597, 0.0304], ["Ti", 0.3893, 0.3892, 0.5386], ["O", 0.306, 0.5646, 0.2363], ["O", 0.6693, 0.8369, 0.2786], ["O", 0.0774, 0.3962, 0.9271], ["Ti", 0.4392, 0.7404, 0.683], ["Be", 0.9397, 0.8133, 0.8589], ["O", 0.7448, 0.4667, 0.0344], ["O", 0.7246, 0.902, 0.0656], ["Be", 0.6373, 0.2028, 0.9244], ["O", 0.5009, 0.1285, 0.5974], ["O", 0.0675, 0.6067, 0.1926], ["O", 0.9708, 0.058, 0.5702], ["O", 0.6964, 0.9321, 0.8304], ["O", 0.9233, 0.1085, 0.8066], ["Be", 0.9995, 0.5381, 0.5695], ["Be", 0.2576, 0.1767, 0.4891], ["O", 0.4269, 0.4108, 0.9206], ["Ti", 0.7725, 0.6234, 0.9708], ["Be", 0.0476, 0.0374, 0.8508], ["Be", 0.511, 0.7108, 0.9439], ["Be", 0.224, 0.6014, 0.5744], ["O", 0.9618, 0.3958, 0.1489], ["O", 0.8805, 0.3321, 0.852], ["O", 0.9112, 0.074, 0.2364], ["Ti", 0.6714, 0.3711, 0.1407], ["Be", 0.1444, 0.2641, 0.3231], ["O", 0.5488, 0.6364, 0.2572], ["O", 0.0121, 0.4267, 0.4877], ["Ti", 0.4315, 0.3047, 0.0437], ["O", 0.9235, 0.5607, 0.9348], ["O", 0.811, 0.9903, 0.4084], ["O", 0.5923, 0.7378, 0.6137], ["O", 0.2201, 0.5522, 0.0071], ["O", 0.3227, 0.6879, 0.6084], ["Be", 0.9149, 0.5928, 0.7929], ["Ti", 0.972, 0.7491, 0.6054], ["O", 0.0957, 0.6357, 0.5618], ["O", 0.0737, 0.9422, 0.4031], ["O", 0.9104, 0.767, 0.3737], ["Ti", 0.6347, 0.5022, 0.4156], ["O", 0.1835, 0.3158, 0.7677], ["O", 0.3671, 0.11, 0.7484], ["Ti", 0.7641, 0.1377, 0.2985], ["Ti", 0.221, 0.1884, 0.0708], ["Ti", 0.1855, 0.4998, 0.1668], ["O", 0.8873, 0.5615, 0.3311], ["O", 0.3512, 0.262, 0.4639], ["O", 0.1402, 0.398, 0.2928], ["O", 0.6409, 0.7215, 0.949], ["O", 0.9557, 0.2189, 0.0217]]}, "run_times": ["r²SCAN and HSE06 on the channel's crystal in our DFT code (4 atoms): 11 s on 16 vCPUs (Intel Xeon).", "melt, quench and vibrations of the glass with PET-MAD, 6 runs (120 atoms): 2,001 to 2,997 s each on 4 vCPUs (AMD EPYC, Intel Xeon).", "r²SCAN relaxation of the glass in our DFT code, 6 runs (120 atoms): 255 to 1,014 s each on 16 vCPUs (AMD EPYC, Intel Xeon).", "levels of the glass in our DFT code, once with HSE06 and twice with dielectric-dependent PBE0, 6 runs (120 atoms): 254 to 688 s each on 16 vCPUs (AMD EPYC, Intel Xeon).", "melt and quench of the insulator on the channel with PET-MAD, 10 runs (302 atoms): 736 to 1,907 s each on 16 vCPUs (AMD EPYC, Intel Xeon).", "r²SCAN relaxation of the stack in our DFT code, 10 runs (392 atoms): 367 to 690 s each on 16 vCPUs (AMD EPYC, Intel Xeon)."]}